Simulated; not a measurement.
{"formula": "V2ZnC", "space_group": "P6_3/mmc", "property": "plasma frequency and Fermi velocity", "method": {"name": "r²SCAN", "program": "The DFT code and BoltzTraP2 26.3.1", "known_error": "In our tests on 28 metals, its plasma frequencies missed the measured ones by 13% in the median and were mostly too high, most of all in the magnets Fe and FeSn, at 1.7 and 2.6 times the measured."}, "notes": ["BoltzTraP2 interpolated the bands from 408 irreducible k-points. The sums over the Fermi surface are at 300 K, without spin–orbit coupling. The plasma frequency is Drude's, unscreened. All electrons are taken to have one mean free path λ, which isn't calculated. Correlations that make electrons heavier are left out."], "structure": {"cell": {"a": 2.892, "c": 13.023}, "sites": [["V", "4f", "1/3", "2/3", 0.5843], ["Zn", "2c", "1/3", "2/3", 0.25], ["C", "2a", 0, 0, 0]], "relaxed_in": "r²SCAN", "starting_structure": "a calculated one, made by putting other elements into a structure from the Materials Project or the Crystallography Open Database and relaxing it with the learned potential PET-OMat"}, "values": {"plasma_frequency_eV": 2.21, "rms_fermi_velocity_1e5_m_per_s": 2.31, "resistivity_times_mean_free_path_1e-16_ohm_m2": 25.2, "lowest_plasma_frequency_eV": 2.16, "highest_plasma_frequency_eV": 2.24, "resistivity_times_mean_free_path_along_best_axis_1e-16_ohm_m2": 24.0, "resistivity_times_mean_free_path_along_worst_axis_1e-16_ohm_m2": 28.2}, "ground_state": {"method": "r²SCAN", "program": "dft", "energy_above_hull_meV_per_atom": 6, "magnetic_order": "none"}, "notes_on_the_results": {"notes": ["The plasma frequency is 2.24 eV in the ab plane and 2.16 along c, with a root mean square of 2.21. On their own k-mesh, these sums have 0.41 states per eV and atom at the Fermi level.", "The resistivity times λ is 24.0 × 10⁻¹⁶ Ω m² in the ab plane and 28.2 along c, with a harmonic mean of 25.2."]}, "run_times": {"this_property": ["r²SCAN single point with band energies, 2 runs (8 atoms, 588 k-points): 11 s (bands at 90 k-points) and 11 s (bands at 168 k-points) on 4 vCPUs (AMD EPYC).", "r²SCAN single point with band energies, 3 runs (8 atoms, 588 k-points): from 7 s (bands at 408 k-points) to 9 s (bands at 320 k-points) on 16 vCPUs (AMD EPYC), summing to 24 s.", "BoltzTraP2, band interpolation and Boltzmann transport, 3 runs (8 atoms, 7 bands): from 4 s (90 irreducible k-points) to 6 s (408 irreducible k-points) on 4 vCPUs (AMD EPYC), summing to 14 s.", "Together these used 8.8 vCPU-minutes."]}}